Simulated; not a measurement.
{"series": "On α-AlF₃(01-12) with one added AlF₃ unit, one Al atom takes one Cl after another", "what_changes": "their number", "about": "These values are gathered from the members' own records, and the series may have further members that aren't given here. A pair of members is compared in the methods that have both. The methods disagree on it if two put it in opposite orders, each by more than any stated margin, and it's otherwise too close to tell if one is within that margin. Signs are counted likewise. A percentage is null where the mean size is within the margin. Agreement between methods doesn't show that they're right.", "quantities": [{"quantity": "the energy to take up the last ligand from its acid, in eV", "methods_and_checks": ["A model of a step in thermal atomic layer etching. Materials and reagents are varied systematically, so this pair needn't be a known or workable etch. Each value is the energy of its equation's right side less the left, so a large positive one is a very unfavourable step. What isn't in square brackets is a gas. Each gas is the one written molecule, though some would condense or form dimers, as those of Al and Ga do strongly. Plane-wave PAW DFT, with no zero-point terms. Learned potentials proposed the structures, r²SCAN+rVV10 converged them, and any other method is a single point on those. RPBE has no dispersion term, so can put a state that dispersion binds, as it does a large adsorbed molecule, far too high. This sort missed our check against the temperatures at which chlorosilanes and TiCl₄ begin to etch fluoride powders, which tests only an order. Over 17 cases, the energy of an atom's whole removal from one flat face in r²SCAN+rVV10 put 28 of 38 like pairs (74%) in the measured order, where the mark was 75% and chance gives 50%. Those cases rest on seven slabs, and no other ligand or sort of surface was tested. With two or more ligands on the atom, one search alone can miss a far lower form. "], "members": [{"member": "1", "note": "[surface] + HCl → [Al with 1 Cl] + HF.", "r²SCAN+rVV10": 0.32, "HSE06-D3(BJ)": 0.22, "rev-vdW-DF2": 0.32, "RPBE": 0.3, "ωB97M-V": 0.29}, {"member": "2", "note": "[Al with 1 Cl] + HCl → [Al with 2 Cl] + HF. With 2 Cl, the Al atom has moved 3.6 Å from its site. By a learned potential, the surface with 2 Cl on its Al atom and 2 F fewer is metastable by about 0.2 eV.", "r²SCAN+rVV10": 0.46, "HSE06-D3(BJ)": 0.37, "rev-vdW-DF2": 0.4, "RPBE": 0.53, "ωB97M-V": 0.41}, {"member": "3", "note": "[Al with 2 Cl] + HCl → [Al with 3 Cl] + HF. With 2 Cl, the Al atom has moved 3.6 Å from its site. With 3 Cl, the Al atom has moved 3.0 Å from its site. By a learned potential, the surface with 2 Cl on its Al atom and 2 F fewer is metastable by about 0.2 eV.", "r²SCAN+rVV10": 0.53, "HSE06-D3(BJ)": 0.37, "rev-vdW-DF2": 0.48, "RPBE": 0.55, "ωB97M-V": 0.48}], "agreement": {"margin": 0.03, "all methods but RPBE": {"on_each_member's_sign": {"agree": 3, "disagree": 0}, "on_each_pair's_order": {"agree": 2, "disagree": 0, "too_close_to_tell": 1}}, "all methods": {"on_each_member's_sign": {"agree": 3, "disagree": 0}, "on_each_pair's_order": {"agree": 2, "disagree": 0, "too_close_to_tell": 1}}, "HSE06-D3(BJ) against r²SCAN+rVV10": {"on_each_member's_sign": {"agree": 3, "disagree": 0}, "on_each_pair's_order": {"agree": 2, "disagree": 0, "too_close_to_tell": 1}, "mean_difference": -0.117, "mean_absolute_difference_as_percent_of_the_mean_size": 26.7, "mean_absolute_difference_in_changes_between_members_as_percent_of_their_mean_size": 33.3}, "rev-vdW-DF2 against r²SCAN+rVV10": {"on_each_member's_sign": {"agree": 3, "disagree": 0}, "on_each_pair's_order": {"agree": 3, "disagree": 0}, "mean_difference": -0.0367, "mean_absolute_difference_as_percent_of_the_mean_size": 8.4, "mean_absolute_difference_in_changes_between_members_as_percent_of_their_mean_size": 28.6}, "ωB97M-V against r²SCAN+rVV10": {"on_each_member's_sign": {"agree": 3, "disagree": 0}, "on_each_pair's_order": {"agree": 3, "disagree": 0}, "mean_difference": -0.0433, "mean_absolute_difference_as_percent_of_the_mean_size": 9.9, "mean_absolute_difference_in_changes_between_members_as_percent_of_their_mean_size": 9.5}, "RPBE against r²SCAN+rVV10": {"on_each_member's_sign": {"agree": 3, "disagree": 0}, "on_each_pair's_order": {"agree": 2, "disagree": 0, "too_close_to_tell": 1}, "mean_difference": 0.0233, "mean_absolute_difference_as_percent_of_the_mean_size": 8.4, "mean_absolute_difference_in_changes_between_members_as_percent_of_their_mean_size": 42.9}}}, {"quantity": "the energy for the atom to leave with its ligands, in eV", "methods_and_checks": ["A model of a step in thermal atomic layer etching. Materials and reagents are varied systematically, so this pair needn't be a known or workable etch. Each value is the energy of its equation's right side less the left, so a large positive one is a very unfavourable step. What isn't in square brackets is a gas. Each gas is the one written molecule, though some would condense or form dimers, as those of Al and Ga do strongly. Plane-wave PAW DFT, with no zero-point terms. Learned potentials proposed the structures, r²SCAN+rVV10 converged them, and any other method is a single point on those. RPBE has no dispersion term, so can put a state that dispersion binds, as it does a large adsorbed molecule, far too high. This sort missed our check against the temperatures at which chlorosilanes and TiCl₄ begin to etch fluoride powders, which tests only an order. Over 17 cases, the energy of an atom's whole removal from one flat face in r²SCAN+rVV10 put 28 of 38 like pairs (74%) in the measured order, where the mark was 75% and chance gives 50%. Those cases rest on seven slabs, and no other ligand or sort of surface was tested. With two or more ligands on the atom, one search alone can miss a far lower form. "], "members": [{"member": "1", "note": "[Al with 1 Cl] → [vacancy] + AlF₂Cl.", "r²SCAN+rVV10": 3.41, "HSE06-D3(BJ)": 3.12, "rev-vdW-DF2": 2.77, "RPBE": 1.71, "ωB97M-V": 3.24}, {"member": "2", "note": "[Al with 2 Cl] → [vacancy] + AlFCl₂. With 2 Cl, the Al atom has moved 3.6 Å from its site. By a learned potential, the surface with 2 Cl on its Al atom and 2 F fewer is metastable by about 0.2 eV.", "r²SCAN+rVV10": 3.17, "HSE06-D3(BJ)": 2.91, "rev-vdW-DF2": 2.61, "RPBE": 1.39, "ωB97M-V": 3.05}, {"member": "3", "note": "[Al with 3 Cl] → [vacancy] + AlCl₃. With 3 Cl, the Al atom has moved 3.0 Å from its site.", "r²SCAN+rVV10": 2.88, "HSE06-D3(BJ)": 2.7, "rev-vdW-DF2": 2.37, "RPBE": 1.05, "ωB97M-V": 2.79}], "agreement": {"margin": 0.03, "all methods but RPBE": {"on_each_member's_sign": {"agree": 3, "disagree": 0}, "on_each_pair's_order": {"agree": 3, "disagree": 0}}, "all methods": {"on_each_member's_sign": {"agree": 3, "disagree": 0}, "on_each_pair's_order": {"agree": 3, "disagree": 0}}, "HSE06-D3(BJ) against r²SCAN+rVV10": {"on_each_member's_sign": {"agree": 3, "disagree": 0}, "on_each_pair's_order": {"agree": 3, "disagree": 0}, "mean_difference": -0.243, "mean_absolute_difference_as_percent_of_the_mean_size": 7.7, "mean_absolute_difference_in_changes_between_members_as_percent_of_their_mean_size": 20.8}, "rev-vdW-DF2 against r²SCAN+rVV10": {"on_each_member's_sign": {"agree": 3, "disagree": 0}, "on_each_pair's_order": {"agree": 3, "disagree": 0}, "mean_difference": -0.57, "mean_absolute_difference_as_percent_of_the_mean_size": 18.1, "mean_absolute_difference_in_changes_between_members_as_percent_of_their_mean_size": 24.5}, "ωB97M-V against r²SCAN+rVV10": {"on_each_member's_sign": {"agree": 3, "disagree": 0}, "on_each_pair's_order": {"agree": 3, "disagree": 0}, "mean_difference": -0.127, "mean_absolute_difference_as_percent_of_the_mean_size": 4.0, "mean_absolute_difference_in_changes_between_members_as_percent_of_their_mean_size": 15.1}, "RPBE against r²SCAN+rVV10": {"on_each_member's_sign": {"agree": 3, "disagree": 0}, "on_each_pair's_order": {"agree": 3, "disagree": 0}, "mean_difference": -1.77, "mean_absolute_difference_as_percent_of_the_mean_size": 56.1, "mean_absolute_difference_in_changes_between_members_as_percent_of_their_mean_size": 24.5}}}, {"quantity": "the energy of the whole removal from this site, in eV", "methods_and_checks": ["A model of a step in thermal atomic layer etching. Materials and reagents are varied systematically, so this pair needn't be a known or workable etch. Each value is the energy of its equation's right side less the left, so a large positive one is a very unfavourable step. What isn't in square brackets is a gas. Each gas is the one written molecule, though some would condense or form dimers, as those of Al and Ga do strongly. Plane-wave PAW DFT, with no zero-point terms. Learned potentials proposed the structures, r²SCAN+rVV10 converged them, and any other method is a single point on those. RPBE has no dispersion term, so can put a state that dispersion binds, as it does a large adsorbed molecule, far too high. This sort missed our check against the temperatures at which chlorosilanes and TiCl₄ begin to etch fluoride powders, which tests only an order. Over 17 cases, the energy of an atom's whole removal from one flat face in r²SCAN+rVV10 put 28 of 38 like pairs (74%) in the measured order, where the mark was 75% and chance gives 50%. Those cases rest on seven slabs, and no other ligand or sort of surface was tested. With two or more ligands on the atom, one search alone can miss a far lower form. "], "members": [{"member": "1", "note": "[surface] + HCl → [vacancy] + AlF₂Cl + HF.", "r²SCAN+rVV10": 3.73, "HSE06-D3(BJ)": 3.35, "rev-vdW-DF2": 3.09, "RPBE": 2.01, "ωB97M-V": 3.53}, {"member": "2", "note": "[surface] + 2 HCl → [vacancy] + AlFCl₂ + 2 HF.", "r²SCAN+rVV10": 3.95, "HSE06-D3(BJ)": 3.5, "rev-vdW-DF2": 3.33, "RPBE": 2.22, "ωB97M-V": 3.75}, {"member": "3", "note": "[surface] + 3 HCl → [vacancy] + AlCl₃ + 3 HF.", "r²SCAN+rVV10": 4.18, "HSE06-D3(BJ)": 3.66, "rev-vdW-DF2": 3.57, "RPBE": 2.43, "ωB97M-V": 3.97}], "agreement": {"margin": 0.03, "all methods but RPBE": {"on_each_member's_sign": {"agree": 3, "disagree": 0}, "on_each_pair's_order": {"agree": 3, "disagree": 0}}, "all methods": {"on_each_member's_sign": {"agree": 3, "disagree": 0}, "on_each_pair's_order": {"agree": 3, "disagree": 0}}, "HSE06-D3(BJ) against r²SCAN+rVV10": {"on_each_member's_sign": {"agree": 3, "disagree": 0}, "on_each_pair's_order": {"agree": 3, "disagree": 0}, "mean_difference": -0.45, "mean_absolute_difference_as_percent_of_the_mean_size": 11.4, "mean_absolute_difference_in_changes_between_members_as_percent_of_their_mean_size": 31.1}, "rev-vdW-DF2 against r²SCAN+rVV10": {"on_each_member's_sign": {"agree": 3, "disagree": 0}, "on_each_pair's_order": {"agree": 3, "disagree": 0}, "mean_difference": -0.623, "mean_absolute_difference_as_percent_of_the_mean_size": 15.8, "mean_absolute_difference_in_changes_between_members_as_percent_of_their_mean_size": 6.7}, "ωB97M-V against r²SCAN+rVV10": {"on_each_member's_sign": {"agree": 3, "disagree": 0}, "on_each_pair's_order": {"agree": 3, "disagree": 0}, "mean_difference": -0.203, "mean_absolute_difference_as_percent_of_the_mean_size": 5.1, "mean_absolute_difference_in_changes_between_members_as_percent_of_their_mean_size": 2.2}, "RPBE against r²SCAN+rVV10": {"on_each_member's_sign": {"agree": 3, "disagree": 0}, "on_each_pair's_order": {"agree": 3, "disagree": 0}, "mean_difference": -1.73, "mean_absolute_difference_as_percent_of_the_mean_size": 43.8, "mean_absolute_difference_in_changes_between_members_as_percent_of_their_mean_size": 6.7}}}, {"quantity": "the energy of the whole removal from the bulk crystal, in eV", "methods_and_checks": ["A model of a step in thermal atomic layer etching. Materials and reagents are varied systematically, so this pair needn't be a known or workable etch. Each value is the energy of its equation's right side less the left, so a large positive one is a very unfavourable step. What isn't in square brackets is a gas. Each gas is the one written molecule, though some would condense or form dimers, as those of Al and Ga do strongly. Plane-wave PAW DFT, with no zero-point terms. Learned potentials proposed the structures, r²SCAN+rVV10 converged them, and any other method is a single point on those. RPBE has no dispersion term, so can put a state that dispersion binds, as it does a large adsorbed molecule, far too high. This sort missed our check against the temperatures at which chlorosilanes and TiCl₄ begin to etch fluoride powders, which tests only an order. Over 17 cases, the energy of an atom's whole removal from one flat face in r²SCAN+rVV10 put 28 of 38 like pairs (74%) in the measured order, where the mark was 75% and chance gives 50%. Those cases rest on seven slabs, and no other ligand or sort of surface was tested. With two or more ligands on the atom, one search alone can miss a far lower form. "], "members": [{"member": "1", "note": "[Al's share of the crystal] + HCl → AlF₂Cl + HF.", "r²SCAN+rVV10": 3.64, "HSE06-D3(BJ)": 3.29, "rev-vdW-DF2": 3.07, "RPBE": 2.01, "ωB97M-V": 3.46}, {"member": "2", "note": "[Al's share of the crystal] + 2 HCl → AlFCl₂ + 2 HF.", "r²SCAN+rVV10": 3.87, "HSE06-D3(BJ)": 3.45, "rev-vdW-DF2": 3.31, "RPBE": 2.21, "ωB97M-V": 3.68}, {"member": "3", "note": "[Al's share of the crystal] + 3 HCl → AlCl₃ + 3 HF.", "r²SCAN+rVV10": 4.1, "HSE06-D3(BJ)": 3.6, "rev-vdW-DF2": 3.55, "RPBE": 2.43, "ωB97M-V": 3.91}], "agreement": {"margin": 0.03, "all methods but RPBE": {"on_each_member's_sign": {"agree": 3, "disagree": 0}, "on_each_pair's_order": {"agree": 3, "disagree": 0}}, "all methods": {"on_each_member's_sign": {"agree": 3, "disagree": 0}, "on_each_pair's_order": {"agree": 3, "disagree": 0}}, "HSE06-D3(BJ) against r²SCAN+rVV10": {"on_each_member's_sign": {"agree": 3, "disagree": 0}, "on_each_pair's_order": {"agree": 3, "disagree": 0}, "mean_difference": -0.423, "mean_absolute_difference_as_percent_of_the_mean_size": 10.9, "mean_absolute_difference_in_changes_between_members_as_percent_of_their_mean_size": 32.6}, "rev-vdW-DF2 against r²SCAN+rVV10": {"on_each_member's_sign": {"agree": 3, "disagree": 0}, "on_each_pair's_order": {"agree": 3, "disagree": 0}, "mean_difference": -0.56, "mean_absolute_difference_as_percent_of_the_mean_size": 14.5, "mean_absolute_difference_in_changes_between_members_as_percent_of_their_mean_size": 4.3}, "ωB97M-V against r²SCAN+rVV10": {"on_each_member's_sign": {"agree": 3, "disagree": 0}, "on_each_pair's_order": {"agree": 3, "disagree": 0}, "mean_difference": -0.187, "mean_absolute_difference_as_percent_of_the_mean_size": 4.8, "mean_absolute_difference_in_changes_between_members_as_percent_of_their_mean_size": 2.2}, "RPBE against r²SCAN+rVV10": {"on_each_member's_sign": {"agree": 3, "disagree": 0}, "on_each_pair's_order": {"agree": 3, "disagree": 0}, "mean_difference": -1.65, "mean_absolute_difference_as_percent_of_the_mean_size": 42.7, "mean_absolute_difference_in_changes_between_members_as_percent_of_their_mean_size": 8.7}}}, {"quantity": "the energy to take up the last ligand from another reagent, in eV", "methods_and_checks": ["A model of a step in thermal atomic layer etching. Materials and reagents are varied systematically, so this pair needn't be a known or workable etch. Each value is the energy of its equation's right side less the left, so a large positive one is a very unfavourable step. What isn't in square brackets is a gas. Each gas is the one written molecule, though some would condense or form dimers, as those of Al and Ga do strongly. Plane-wave PAW DFT, with no zero-point terms. Learned potentials proposed the structures, r²SCAN+rVV10 converged them, and any other method is a single point on those. RPBE has no dispersion term, so can put a state that dispersion binds, as it does a large adsorbed molecule, far too high. This sort missed our check against the temperatures at which chlorosilanes and TiCl₄ begin to etch fluoride powders, which tests only an order. Over 17 cases, the energy of an atom's whole removal from one flat face in r²SCAN+rVV10 put 28 of 38 like pairs (74%) in the measured order, where the mark was 75% and chance gives 50%. Those cases rest on seven slabs, and no other ligand or sort of surface was tested. With two or more ligands on the atom, one search alone can miss a far lower form. "], "members": [{"member": "1", "note": "[surface] + SiCl₄ → [Al with 1 Cl] + SiFCl₃.", "r²SCAN+rVV10": -0.23, "HSE06-D3(BJ)": -0.21, "rev-vdW-DF2": -0.16, "RPBE": -0.16, "ωB97M-V": -0.24}, {"member": "2", "note": "[Al with 1 Cl] + SiCl₄ → [Al with 2 Cl] + SiFCl₃. With 2 Cl, the Al atom has moved 3.6 Å from its site. By a learned potential, the surface with 2 Cl on its Al atom and 2 F fewer is metastable by about 0.2 eV.", "r²SCAN+rVV10": -0.08, "HSE06-D3(BJ)": -0.07, "rev-vdW-DF2": -0.08, "RPBE": 0.07, "ωB97M-V": -0.11}, {"member": "3", "note": "[Al with 2 Cl] + SiCl₄ → [Al with 3 Cl] + SiFCl₃. With 2 Cl, the Al atom has moved 3.6 Å from its site. With 3 Cl, the Al atom has moved 3.0 Å from its site. By a learned potential, the surface with 2 Cl on its Al atom and 2 F fewer is metastable by about 0.2 eV.", "r²SCAN+rVV10": -0.02, "HSE06-D3(BJ)": -0.07, "rev-vdW-DF2": 0.0, "RPBE": 0.08, "ωB97M-V": -0.04}], "agreement": {"margin": 0.03, "all methods but RPBE": {"on_each_member's_sign": {"agree": 2, "disagree": 0, "too_close_to_tell": 1}, "on_each_pair's_order": {"agree": 2, "disagree": 0, "too_close_to_tell": 1}}, "all methods": {"on_each_member's_sign": {"agree": 1, "disagree": 2}, "on_each_pair's_order": {"agree": 2, "disagree": 0, "too_close_to_tell": 1}}, "HSE06-D3(BJ) against r²SCAN+rVV10": {"on_each_member's_sign": {"agree": 2, "disagree": 0, "too_close_to_tell": 1}, "on_each_pair's_order": {"agree": 2, "disagree": 0, "too_close_to_tell": 1}, "mean_difference": -0.00667, "mean_absolute_difference_as_percent_of_the_mean_size": 24.2, "mean_absolute_difference_in_changes_between_members_as_percent_of_their_mean_size": 33.3}, "rev-vdW-DF2 against r²SCAN+rVV10": {"on_each_member's_sign": {"agree": 2, "disagree": 0, "too_close_to_tell": 1}, "on_each_pair's_order": {"agree": 3, "disagree": 0}, "mean_difference": 0.03, "mean_absolute_difference_as_percent_of_the_mean_size": 27.3, "mean_absolute_difference_in_changes_between_members_as_percent_of_their_mean_size": 33.3}, "ωB97M-V against r²SCAN+rVV10": {"on_each_member's_sign": {"agree": 2, "disagree": 0, "too_close_to_tell": 1}, "on_each_pair's_order": {"agree": 3, "disagree": 0}, "mean_difference": -0.02, "mean_absolute_difference_as_percent_of_the_mean_size": 18.2, "mean_absolute_difference_in_changes_between_members_as_percent_of_their_mean_size": 9.5}, "RPBE against r²SCAN+rVV10": {"on_each_member's_sign": {"agree": 1, "disagree": 1, "too_close_to_tell": 1}, "on_each_pair's_order": {"agree": 2, "disagree": 0, "too_close_to_tell": 1}, "mean_difference": 0.107, "mean_absolute_difference_as_percent_of_the_mean_size": 97.0, "mean_absolute_difference_in_changes_between_members_as_percent_of_their_mean_size": 38.1}}}, {"quantity": "the energy of the whole removal from this site by that reagent, in eV", "methods_and_checks": ["A model of a step in thermal atomic layer etching. Materials and reagents are varied systematically, so this pair needn't be a known or workable etch. Each value is the energy of its equation's right side less the left, so a large positive one is a very unfavourable step. What isn't in square brackets is a gas. Each gas is the one written molecule, though some would condense or form dimers, as those of Al and Ga do strongly. Plane-wave PAW DFT, with no zero-point terms. Learned potentials proposed the structures, r²SCAN+rVV10 converged them, and any other method is a single point on those. RPBE has no dispersion term, so can put a state that dispersion binds, as it does a large adsorbed molecule, far too high. This sort missed our check against the temperatures at which chlorosilanes and TiCl₄ begin to etch fluoride powders, which tests only an order. Over 17 cases, the energy of an atom's whole removal from one flat face in r²SCAN+rVV10 put 28 of 38 like pairs (74%) in the measured order, where the mark was 75% and chance gives 50%. Those cases rest on seven slabs, and no other ligand or sort of surface was tested. With two or more ligands on the atom, one search alone can miss a far lower form. "], "members": [{"member": "1", "note": "[surface] + SiCl₄ → [vacancy] + AlF₂Cl + SiFCl₃.", "r²SCAN+rVV10": 3.18, "HSE06-D3(BJ)": 2.91, "rev-vdW-DF2": 2.61, "RPBE": 1.55, "ωB97M-V": 3.01}, {"member": "2", "note": "[surface] + 2 SiCl₄ → [vacancy] + AlFCl₂ + 2 SiFCl₃.", "r²SCAN+rVV10": 2.86, "HSE06-D3(BJ)": 2.63, "rev-vdW-DF2": 2.37, "RPBE": 1.29, "ωB97M-V": 2.7}, {"member": "3", "note": "[surface] + 3 SiCl₄ → [vacancy] + AlCl₃ + 3 SiFCl₃.", "r²SCAN+rVV10": 2.55, "HSE06-D3(BJ)": 2.35, "rev-vdW-DF2": 2.13, "RPBE": 1.05, "ωB97M-V": 2.41}], "agreement": {"margin": 0.03, "all methods but RPBE": {"on_each_member's_sign": {"agree": 3, "disagree": 0}, "on_each_pair's_order": {"agree": 3, "disagree": 0}}, "all methods": {"on_each_member's_sign": {"agree": 3, "disagree": 0}, "on_each_pair's_order": {"agree": 3, "disagree": 0}}, "HSE06-D3(BJ) against r²SCAN+rVV10": {"on_each_member's_sign": {"agree": 3, "disagree": 0}, "on_each_pair's_order": {"agree": 3, "disagree": 0}, "mean_difference": -0.233, "mean_absolute_difference_as_percent_of_the_mean_size": 8.1, "mean_absolute_difference_in_changes_between_members_as_percent_of_their_mean_size": 11.1}, "rev-vdW-DF2 against r²SCAN+rVV10": {"on_each_member's_sign": {"agree": 3, "disagree": 0}, "on_each_pair's_order": {"agree": 3, "disagree": 0}, "mean_difference": -0.493, "mean_absolute_difference_as_percent_of_the_mean_size": 17.2, "mean_absolute_difference_in_changes_between_members_as_percent_of_their_mean_size": 23.8}, "ωB97M-V against r²SCAN+rVV10": {"on_each_member's_sign": {"agree": 3, "disagree": 0}, "on_each_pair's_order": {"agree": 3, "disagree": 0}, "mean_difference": -0.157, "mean_absolute_difference_as_percent_of_the_mean_size": 5.5, "mean_absolute_difference_in_changes_between_members_as_percent_of_their_mean_size": 4.8}, "RPBE against r²SCAN+rVV10": {"on_each_member's_sign": {"agree": 3, "disagree": 0}, "on_each_pair's_order": {"agree": 3, "disagree": 0}, "mean_difference": -1.57, "mean_absolute_difference_as_percent_of_the_mean_size": 54.7, "mean_absolute_difference_in_changes_between_members_as_percent_of_their_mean_size": 20.6}}}]}